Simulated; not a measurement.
{"formula": "Ni9Se8", "space_group": "Fm-3m", "property": "magnetic ground state among collinear orders", "method": {"name": "r²SCAN", "program": "dft", "known_error": "On metals of V to Ni other than oxides and halides in our tests, it told rightly whether a magnet has a net moment or is an antiferromagnet in 82 of 96, made strong magnets' net moments 14% too large on average, and gave moments to 13 of 22 that have no magnetic order. Its competing phases and elements may have used any of our builds. Put on one zero, their energies agreed within 0.13 meV per atom in nine of ten, but about one magnetic run in fifty ended in another state."}, "notes": ["The moments are spins alone, and a site's is that within a sphere whose radius is about 0.4 of its atom's shortest bond.", "A label such as Ni1 counts that element's sites, in the structure's order.", "The polarisation is averaged over about 0.1 eV.", "Moments that are too large can reverse the polarisation's sign, as they do in iron.", "In our tests r²SCAN made most magnetic metals' net moments too large, a few by over half. A weak moment can be several times too large, and even a large one may not be real."], "caution": "Some of these results are doubtful; see the notes after them.", "values": {"magnetic_order": "ferromagnetic", "kind_of_order_is_decided_in_this_method": true, "net_moment_μB_per_formula_unit": 3.99, "magnetisation_T": 0.16, "site_moments_μB": {"Ni1": 1.09, "Ni2": 0.28, "Se2": 0.07}, "spin_polarisation_at_fermi_level_percent": 35, "list_of_orders": [{"order": "parallel spins", "energy_meV_per_magnetic_atom": 0}, {"order": "spins opposed in 2/3 of the Ni1–Ni1 pairs at 7.41 Å", "energy_meV_per_magnetic_atom": 3.5}, {"order": "no moments", "energy_meV_per_magnetic_atom": 147}]}, "structure": {"cell": {"a": 10.485}, "sites": [["Ni", "4a", 0, 0, 0], ["Ni", "32f", 0.3765, 0.3765, 0.3765], ["Se", "8c", 0.25, 0.25, 0.25], ["Se", "24e", 0.2396, 0, 0]], "relaxed_in": "r²SCAN", "starting_structure": "a calculated one from the Open Quantum Materials Database"}, "ground_state": {"method": "r²SCAN", "program": "dft", "energy_above_hull_meV_per_atom": 22}, "notes_on_the_results": {"notes": ["By their coarse meshes of k-points, the list's energies can be several meV off.", "Learned potentials relaxed some other structures of this formula and put them higher, and DFT didn't calculate them, so one may still be lower.", "This is the lowest state found from 36 collinear starts. The list's distances and energies, per magnetic atom, are from rougher runs with fewer k-points, on the structure relaxed from parallel spins. With the full k-points, and relaxed only where that promised a gain, the best other state lies 15.6 meV per magnetic atom higher. Most of the moment lies outside the spheres of the atoms that count as magnetic, so these energies aren't couplings between those atoms' spins. The atoms that count as magnetic here are 1/9 of the Ni.", "The Ni ions lie on a symmetry axis and, by a rough count from the net moment, may have their d level partly filled. Uniform strains that split it led to no clearly lower state, but no run started from a Jahn–Teller distortion that alternates from ion to ion. So r²SCAN could have missed a gap that needs such a distortion, or an order of the orbitals or charges."]}}